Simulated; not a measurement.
{"formula": "VS2", "space_group": "R-3m", "property": "optical response and colour of a metal", "method": {"name": "r²SCAN+rVV10", "program": "dft", "known_error": "In our tests on 21 metals, its reflectance near 633 nm missed the measured one by 4 percentage points in the median, but by 19 to 28 in copper, TiN and AuAl₂, and in an earlier test by 38 in VN."}, "notes": ["The spectrum is that of independent particles, without local fields or spin–orbit coupling. The free electrons' damping isn't calculated, but taken as 0.1 eV. The transitions between bands are smeared by 0.1 eV, and their lifetimes, which would smooth peaks and dips, are left out.", "A reflectance is a flat surface's at normal incidence, and the colour is that of its mirror reflection in daylight. They and ε are means over polarisations. The film is free-standing and has that mean ε, and the sunlight is AM1.5G. The sphere is far smaller than the wavelength, and a value for a range is a mean over photon energy. The dip is the lowest clear local minimum from 390 to 750 nm, and its place is only rough.", "These are the figures of the magnetic order that is given, and can change much with that order. The plasma energy and colour can be far off if the moments are false. Local fields would change ε most for light polarised perpendicular to its layers.", "The remaining notes are on the crystal's structure and ground state.", "r²SCAN+rVV10 can give a metal moments that are too large, or that the real one lacks, and can choose the wrong order."], "caution": "Some of these results are doubtful; see the notes after them.", "values": {"unscreened_plasma_energy_of_free_electrons_eV": null, "polarisation_of_plasmon_and_onset": "none, as they are those of the mean ε", "lowest_plasmon_eV": null, "interband_onset_eV": null, "reflectance_percent": {"450 nm": 30, "550 nm": 45, "633 nm": 43, "650 nm": 42}, "permittivity_at_633_nm": {"ε1": 6.4, "ε2": 14}, "dip_in_reflectance": {"wavelength_nm": 400, "reflectance_percent": 26}, "interband_ε2": {"0.5 eV": 31, "0.75 eV": 24, "1 eV": 28, "1.25 eV": 20, "1.5 eV": 10, "2 eV": 14, "3 eV": 5.5, "5 eV": 10}, "colour_CIELAB": {"L*": 72, "a*": -5, "b*": 15, "C*": 16}, "sunlight_absorbed_by_an_opaque_piece_percent": 57, "daylight_through_a_10_nm_film_percent": 37, "width_of_hyperbolic_range_eV": 0.0, "absorption_of_a_small_sphere_in_water_um2_per_um3": {"400 to 700 nm": 16, "700 to 1350 nm": 5.3}, "mean_interband_ε2_from_800_to_2500_nm": 22}, "structure": {"cell": {"a": 3.252, "c": 35.063}, "sites": [["V", "6c", 0, 0, 0.082], ["S", "6c", 0, 0, 0.2107], ["S", "6c", 0, 0, 0.3748]], "relaxed_in": "r²SCAN+rVV10", "starting_structure": "a calculated one from the Open Quantum Materials Database"}, "ground_state": {"method": "r²SCAN+rVV10", "program": "dft", "energy_above_hull_meV_per_atom": 31, "magnetic_order": "ferromagnetic", "kind_of_order_is_decided_in_this_method": false}, "notes_on_the_results": {"notes": ["In this method it is a semimetal, whose few free carriers depend on how the Fermi level is smeared. Their plasma energy comes out about 0.6 eV (0.7 across c and 0.3 along c), which is too rough to count as a value, and the plasmon gets none either.", "Up to 8 eV, the mean ε₂ of the transitions between bands has local peaks of 32 at 0.5 eV, 14 at 2.0 eV and 12 at 3.9 eV. It is already over 1 at 0.3 eV, the lowest energy that is looked at, so no onset is given.", "At 633 nm, by axis, ε is 4.6 + 19i across c and 10 + 5.3i along c. Depending on the polarisation, it reflects 49% across c and 31% along c, a contrast of 18 points.", "Between 0.5 and 5 eV, a small sphere of it in water absorbs with its most prominent peak at 2.64 eV, where its cross-section for each volume is 24 μm² per μm³ and ε is −0.10 + 7.2i for the polarisation that absorbs most. By 5 eV that cross-section has risen further, to 50. The sphere's plasmon needs ε₁ near −3.5 and a small ε₂.", "From 5.97 eV to 6.98 eV, ε₁ is negative for one polarisation and positive for another, and that is the widest of several such stretches. But to count as hyperbolic it has to be larger in size than ε₂ in both, and no such range is 0.05 eV wide. Within that stretch it comes nearest at 6.20 eV, where ε is −2.1 + 4.3i across c and 1.1 + 5.1i along c.", "The remaining notes are on the crystal's structure and ground state.", "Another structure of this formula, one from the Materials Project in space group P6_3/mmc, lies 17 meV per atom below the crystal.", "The magnetic order is undecided, since the lowest states are too close to rank with confidence.", "The V ions lie on a symmetry axis and, by a rough count from the net moment, may have their d level partly filled, and no run started from a Jahn–Teller distortion that alternates from ion to ion. So r²SCAN+rVV10 could have missed a gap that needs such a distortion, or an order of the orbitals or charges.", "The ground state's bands, in r²SCAN+rVV10, touch or overlap only slightly, and that functional can close a real gap."]}, "run_times": {"this_property": ["r²SCAN+rVV10 single point with independent-particle optics (6 atoms, 1,600 k-points, 68 bands, k·p interpolation between the k-points, spin-polarised): 53 s on 16 vCPUs (AMD EPYC)."]}}